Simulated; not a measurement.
{"property": "migration barrier, by several methods", "host": "BN", "host_structure": "zinc-blende", "defect": "interstitial Ti", "charge": 2, "unpaired_electrons": 0, "definition": "The highest point of the lowest path that was found on which the guest can travel without end in at least one direction, counted from the defect's lowest form (a form is a relaxed local minimum), at a fixed charge and spin. As for diffusion in equilibrium, the path needn't pass through that form, though a guest that starts there has to get out of it first. The guest may take a host atom's site while that atom stays beside it (within 3.3 Å for the lowest form, unless the path has a lower one, and about 4.7 Å on the way, or 0.3 Å more in the larger cell). It leaves out the energy to form the defect, and any trapping at others. That path is r²SCAN's, for travel in all three dimensions. A rough first look in r²SCAN tried the charges +4, +3 and +2. This one was taken as the lowest of those over part of the gap. It needn't be the stable one at a given Fermi level.", "in_every_method": "The structures are r²SCAN's, in fixed supercells on the host's r²SCAN lattice, and the other methods' values are at those. A method shares the doubts of those that it builds on. There is no zero-point, thermal or spin–orbit term, and the two functionals have no added dispersion term. The values are for supercells with no spin polarisation, and a state with opposite moments on two parts of the defect can be lower. A charged cell has a uniform background, and no correction, which would nearly cancel in a barrier.", "check_against_measurements": "Only the two functionals were set against measurements of anything like this defect. The search can miss a lower form or path, which no later method would mend, and a measured barrier can include trapping or be along a harder direction.", "methods": [{"method": "r²SCAN", "program": "dft", "how": "Plane-wave PAW DFT, on the host's r²SCAN lattice, with the supercell fixed and all atoms free. Forms were relaxed from many starts and joined by climbing-image elastic bands, in r²SCAN at 420 eV, in 128 sites with one mean-value k-point. The search then went on from its low forms and hops in 432 sites with the Γ point. In all it took 127 relaxations and 113 bands in r²SCAN. r²SCAN's barrier is from single points on the deciding structures, at 520 eV with one mean-value k-point. Those runs were made earlier, and aren't among the times below.", "known_error": "It missed 10 loosely measured barriers of interstitials, most in nitrides, by 0.43 eV on average (at worst 1.15 too low).", "barrier_eV": 1.13}, {"method": "HSE06", "program": "dft", "how": "r²SCAN's value, plus the change from r²SCAN to HSE06 in self-consistent single points, in 128 sites at 520 eV with one mean-value k-point.", "known_error": "With its own structures it did about as well as r²SCAN on those.", "barrier_eV": 1.06}, {"method": "RPA+ on r²SCAN's orbitals", "program": "dft", "how": "r²SCAN's value, plus the change from r²SCAN to exact exchange with random-phase correlation and a local short-range correction, evaluated once on r²SCAN's orbitals. That is for the whole cell of 128 sites at 500 eV, without the cores' correlation, at the one k-point (½, ½, 0).", "known_error": "It wasn't checked on this sort of defect, and was no nearer than r²SCAN to other guests' measured barriers. Another k-point moved its change by up to 0.24 eV in a test with a small gap, and by 0.03 or less in four others.", "barrier_eV": 0.8, "each_run_with_its_scf": ["16.9 minutes on 32 vCPUs, with 22 GiB", "13.2 minutes on 32 vCPUs, with 22 GiB"]}, {"method": "RPA+ on HSE06's orbitals", "program": "dft", "how": "HSE06's value, plus the change from HSE06 to exact exchange with random-phase correlation and a local short-range correction, evaluated once on HSE06's orbitals. That is for the whole cell of 128 sites at 500 eV, without the cores' correlation, at the one k-point (½, ½, 0).", "known_error": "It wasn't checked on this sort of defect, and was no nearer than r²SCAN to other guests' measured barriers. Other k-points moved its change by up to 0.05 eV in five hops in Si and Ge.", "barrier_eV": 0.85, "each_run_with_its_scf": ["15.2 minutes on 32 vCPUs, with 27 GiB", "16.5 minutes on 32 vCPUs, with 27 GiB"]}, {"method": "CCSD(T) embedded in RPA+", "program": "dft", "how": "The value in RPA+ on HSE06's orbitals, plus the change when coupled cluster with singles, doubles and perturbative triples replaces it for 66 electrons on and around 1 Ti, 5 B and 7 N, in the same cell and at the same k-point. It keeps about 8 to 11 virtual natural orbitals for each occupied one, with an MP2 correction for more. The rest of the crystal stays in RPA+.", "known_error": "It wasn't checked on this sort of defect, and was no nearer than r²SCAN to other guests' measured barriers. A larger region or more virtual orbitals moved it by up to 0.03 eV in five simple closed-shell hops.", "barrier_eV": 0.91, "each_run_with_its_scf_and_rpa": ["49.6 minutes on 32 vCPUs, with 37 GiB", "47.0 minutes on 32 vCPUs, with 38 GiB"]}], "warnings_in_those_runs": {"correlation_precision": "With these settings, the correlated method runs partly below double precision."}, "structures": {"about": "r²SCAN's places in the smaller cell, in Å, of the atoms near the change, at the minimum and then at the saddle, where like atoms are paired by nearness. The saddle needn't lie beside the minimum, so the arrows needn't show a single hop, and an atom's periodic image may be nearer to the guest than the place that is shown. A star marks CCSD(T)'s region.", "unit_cell_ang": [[3.61, 0.0, 0.0], [0.0, 3.61, 0.0], [0.0, 0.0, 3.61]], "supercell_ang": [[0.0, 7.219, 7.219], [7.219, 0.0, 7.219], [7.219, 7.219, 0.0]], "atoms": ["Ti* 0.00 0.00 0.00 → 0.60 0.67 0.40", "B* -1.28 -1.30 1.15 → -0.24 -0.91 0.02", "N* -0.98 -1.00 -1.26 → -0.92 -1.04 -1.16", "N* 1.17 -1.05 0.91 → 0.97 -1.20 0.74", "N* -0.91 -2.74 0.79 → -0.90 -2.73 0.76", "N* -2.72 -0.92 0.80 → -2.69 -0.89 0.75", "N* -0.92 -0.93 2.60 → -0.87 -0.90 2.56", "B* -1.80 -1.82 -0.39 → -1.88 -1.86 -0.14", "B* 0.25 -1.86 1.70 → 0.01 -1.91 1.74", "B* -1.85 0.23 1.71 → -1.83 0.04 1.70", "N* 1.04 1.02 -1.21 → 1.08 1.06 -1.26", "N* -1.04 1.15 0.92 → -1.08 1.11 0.95", "B* 1.86 1.84 -0.18 → 1.96 1.97 -0.23", "B 0.02 1.91 1.71 → -0.10 1.97 1.79", "B 1.93 0.01 1.71 → 1.98 0.02 1.79", "N 0.93 2.72 0.75 → 0.91 2.78 0.74", "N 2.74 0.91 0.75 → 2.75 0.91 0.74", "N 0.92 0.91 2.55 → 0.92 0.91 2.56", "B 0.04 -1.82 -2.03 → 0.05 -1.87 -2.02", "B 1.92 -1.84 -0.16 → 1.91 -1.91 -0.19", "N 0.93 -2.69 -1.05 → 0.95 -2.76 -1.09", "N -2.70 -2.72 2.58 → -2.68 -2.70 2.56", "B -1.81 -3.65 1.69 → -1.80 -3.63 1.68", "B -3.64 -1.83 1.69 → -3.59 -1.79 1.67", "B -1.81 -1.83 3.51 → -1.79 -1.80 3.47", "B -1.83 1.90 -0.16 → -1.82 1.87 -0.12", "B -1.80 0.02 -2.03 → -1.77 0.02 -1.96", "B 0.04 1.84 -2.00 → 0.04 1.86 -2.01", "B 1.86 0.02 -2.00 → 1.88 0.01 -2.01", "B 0.06 -3.62 -0.18 → 0.04 -3.64 -0.17", "N -0.88 2.72 -1.06 → -0.87 2.72 -1.05", "B -3.60 0.04 -0.18 → -3.59 0.02 -0.15", "B 0.05 0.03 3.48 → 0.01 -0.01 3.48", "N -2.71 -2.73 -1.08 → -2.70 -2.71 -1.06", "N -2.67 0.91 -1.05 → -2.66 0.91 -1.04", "N 2.75 -0.90 -1.06 → 2.74 -0.91 -1.06", "N 0.96 -2.74 2.60 → 0.93 -2.73 2.58", "N -2.73 0.94 2.61 → -2.72 0.92 2.60", "B 0.03 3.63 -0.15 → 0.01 3.66 -0.16", "N 0.94 -0.90 -2.88 → 0.94 -0.90 -2.87", "N -0.87 0.92 -2.88 → -0.86 0.91 -2.85", "B 3.65 0.01 -0.15 → 3.66 -0.01 -0.17"]}, "run_times": ["r²SCAN single point, in the DFT code, 2 runs (129 atoms): 8 to 10 s each on 16 vCPUs (AMD EPYC).", "HSE06 single point, in the DFT code, 2 runs (129 atoms): 31 to 34 s each on 16 vCPUs (AMD EPYC).", "RPA+ single point on r²SCAN's orbitals, in the DFT code, 2 runs (129 atoms): 791 to 1,014 s each on 32 vCPUs (AMD EPYC).", "RPA+ single point on HSE06's orbitals, in the DFT code, 2 runs (129 atoms): 916 to 990 s each on 32 vCPUs (AMD EPYC).", "CCSD(T) within RPA+ single point on HSE06's orbitals, in the DFT code, 2 runs (129 atoms): 2,819 to 2,979 s each on 32 vCPUs (AMD EPYC)."]}